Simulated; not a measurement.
{"formula": "SnPO3F", "space_group": "P2_1/c", "property": "Bader charges", "method": {"name": "r²SCAN+rVV10, with Bader's analysis of the density", "program": "our DFT code", "known_error": "In our tests on over 100 crystals, our DFT code's and VASP's mean charges of an element differed by 0.01 e in the median, and by about 0.3 e at most, in perchlorates, where our DFT code's match a calculation with all the electrons."}, "notes": ["A Bader charge is not an oxidation state: in a salt it's usually smaller, and in an alloy it also counts how the atoms share the space.", "Our own script averages the atoms' charges, and gives any maximum of the density on a bond between two like atoms of a non-metal or metalloid to those atoms.", "The values leave out spin–orbit coupling.", "The remaining notes are on the crystal's structure and ground state.", "The gap in r²SCAN+rVV10 is typically 20 to 30% too narrow, by our tests."], "structure": {"cell": {"a": 4.623, "b": 12.443, "c": 6.098, "beta": 98.1}, "sites": [["Sn", "4e", 0.0289, 0.1248, 0.2654], ["P", "4e", 0.4028, 0.6483, 0.842], ["O", "4e", 0.2131, 0.7302, 0.7072], ["O", "4e", 0.2401, 0.5752, 0.9829], ["O", "4e", 0.3138, 0.1948, 0.5386], ["F", "4e", 0.4997, 0.5718, 0.6614]], "relaxed_in": "r²SCAN+rVV10", "starting_structure": "a calculated one from the Materials Project"}, "values": {"mean_charges_e": {"Sn": 1.54, "P": 3.9, "O": -1.53, "F": -0.85}, "mean_basin_volumes_Å3": {"Sn": 24.1, "P": 2.7, "O": 15.0, "F": 15.0}}, "ground_state": {"method": "r²SCAN+rVV10", "program": "our DFT code", "energy_above_hull_meV_per_atom": 0, "magnetic_order": "none"}, "run_times": {"this_property": ["Our DFT code, r²SCAN+rVV10 single point with Bader charges (24 atoms, 112 k-points): 20 s on 16 vCPUs (AMD EPYC)."]}}